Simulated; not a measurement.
{"formula": "CaFeSi2O6", "space_group": "C2/c", "property": "surface energy and band edges", "of": {"face": "(1 1 0)", "termination": "O, with Fe at 0.41 Å beneath it as cut"}, "method": {"name": "r²SCAN+U (U = 2.5 eV on Fe) on a slab", "program": "dft"}, "notes": ["Those differ slightly, which adds to the error of any difference between the runs, and can by itself fail a check.", "The cut breaks 11.6 Fe–O (2.16 Å) and 5.8 Ca–O (2.34 Å) bonds per nm², for the two new faces together.", "In the slab, the orbitals that have a U started from the crystal's own filling. The free atoms were slightly shaken. The outer ions' other fillings weren't searched, and one may lie lower.", "The slab is bare and stoichiometric. A learned potential (PET-OMat) chose its cut and starting positions, from which r²SCAN+U relaxed it.", "The remaining notes are on the crystal's structure and ground state.", "In our tests on oxides, the gap in r²SCAN with a U missed measured ones by 0.5 eV on average, and was about as often too wide as too narrow.", "r²SCAN+U can choose the wrong magnetic order, or give one to a crystal that really has none."], "caution": "Some of these results are doubtful; see the notes after them.", "structure": {"cell": {"a": 9.848, "b": 9.034, "c": 5.256, "beta": 104.67}, "sites": [["Ca", "4e", 0, 0.1999, 0.25], ["Fe", "4e", 0, 0.5912, 0.25], ["Si", "8f", 0.2117, 0.0926, 0.7658], ["O", "8f", 0.1199, 0.4085, 0.1546], ["O", "8f", 0.1359, 0.2461, 0.6751], ["O", "8f", 0.1499, 0.0197, 0.006]], "relaxed_in": "r²SCAN+U (U = 2.5 eV on Fe)", "starting_structure": "a measured one from the Crystallography Open Database", "slab": {"atoms": 80, "thickness_A": 13.1, "surface_cell": {"a": 5.26, "b": 13.42, "gamma": 101.9}}}, "values": {"surface_energy_J_per_m2": null, "ionisation_energy_eV": null, "electron_affinity_eV": null}, "ground_state": {"method": "r²SCAN+U", "program": "dft", "energy_above_hull_meV_per_atom": 0, "magnetic_order": "antiferromagnetic"}, "notes_on_the_results": {"notes": ["The slab, or the cell that it's set against, may not have kept the crystal's state of spins and orbitals. So its figures are unreliable, and none is given as a value."], "on_the_method": {"known_error": "None applies, since it gives no value."}}, "run_times": {"this_property": ["The learned potential PET-OMat, first guess at the structure, which DFT may not use (40 atoms): 15 s on 4 vCPUs (AMD EPYC).", "The learned potential PET-OMat, screening and relaxations of candidate slabs, 5 runs: from 10 s (at most 96 atoms) to 17 min (at most 200 atoms, 11 faces) on 16 vCPUs (Intel Xeon), summing to 26 min.", "r²SCAN+U relaxation in a fixed cell, 5 runs (spin-polarised): from 1.9 min (40 atoms, 32 k-points, 9 steps) to 6.0 min (80 atoms, 8 k-points, cell with vacuum, 7 steps) on 16 vCPUs (AMD EPYC), summing to 19 min.", "r²SCAN+U single point, 7 runs (spin-polarised): from 15 s (40 atoms, 32 k-points) to 4.3 min (120 atoms, 9 k-points, cell with vacuum) on 16 vCPUs (AMD EPYC), summing to 9.7 min.", "r²SCAN+U relaxation in a fixed cell (120 atoms, 4 k-points, spin-polarised, cell with vacuum, 8 steps): 67 min on 16 vCPUs (AMD EPYC).", "r²SCAN+U relaxation in a fixed cell (80 atoms, 8 k-points, spin-polarised, cell with vacuum, 23 steps): 2.9 h on 32 vCPUs (AMD EPYC).", "r²SCAN+U relaxation in a fixed cell, with its SCF unconverged (80 atoms, 8 k-points, spin-polarised, cell with vacuum): 17 min on 16 vCPUs (AMD EPYC).", "r²SCAN+U single point with band energies, 2 runs (40 atoms, bands at 1 k-point, spin-polarised): 10 s (12 k-points) and 14 s (20 k-points) on 16 vCPUs (AMD EPYC).", "HSE06 single point with band energies (40 atoms, 12 k-points, bands at 3 k-points, spin-polarised): 85 s on 16 vCPUs (AMD EPYC).", "PBEsol+U single point, 2 runs (40 atoms, 6 k-points, spin-polarised): 8 to 18 s each on 4 vCPUs.", "PBEsol+U search for the lowest filling of the orbitals (40 atoms, 6 k-points, spin-polarised, light settings): 81 s on 4 vCPUs (Intel Xeon 6975P-C).", "HSE06 single point with band energies (40 atoms, 12 k-points, bands at 3 k-points, spin-polarised): 9.0 min on 16 vCPUs (AMD EPYC).", "Together these used 133 vCPU-hours.", "These runs were for 4 cuts of its faces together."]}}